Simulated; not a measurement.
{"material": "amorphous SiO₂/largely crystalline HfO₂ with an oxide layer of 50% B and 50% Sr", "family": "dipole layers between amorphous silica and largely crystalline hafnia", "design": {"dopant": "B", "codopant": "Sr", "share": 50}, "added_cations_1e14_per_cm2": {"B": 3.63, "Sr": 3.63}, "method": "Learned potentials made this structure. NEP89 quenched the two films, and PET-MAD relaxed them, and then, with every mass set to 25 u, melted the middle of the stack at 5000 K, held it at 3200 K for 4.5 ps, cooled it to 1400 K in 9 ps and then to 100 K, and relaxed it. r²SCAN at 500 eV (PAW, Γ point, dipole correction) then relaxed it for up to 12 steps, towards 0.12 eV/Å. Atoms tagged 0 stayed where the potentials put them, and those tagged 2 moved as one body. The undoped stacks' and crystalline oxides' values were calculated beforehand in the DFT code, with the same PAW files. A threshold shift is the vacuum step of a blank, which is the same stack with a layer of HfO₂, less this stack's.", "check_against_measurements": "This method missed its check: for six elements, differences between mean shifts were 0.32 V off, where 0.25 was allowed and predicting no change gives 0.44. That supports a large change's direction, and not its size. The other quantities are unchecked. No measured shift was compared for B. Measured with Sr alone, in other stacks: the most negative of five caps of unknown dose (Kirsch et al., Applied Physics Letters, 2008), whose shifts were 0.25 to 0.6 V in size (Sivasubramani et al., VLSI Symposium 2007).", "limits": "There is no silicon channel, gate metal or fixed charge, and the layer was put at the interface by hand. The potentials have no explicit long-range electrostatics. PET-MAD's energies favour large dipoles more than r²SCAN's do, so it probably exaggerates differences between layers. The slab's free faces can set its gap. The melt's height is fixed by an assumed volume for each oxide, which the added thickness mostly repeats.", "note": "This is one small glass. Its step scatters from glass to glass by 0.6 to 1.2 V, depending on the layer, so only the mean of many is a prediction. A state's shares are as the DFT code divides it among the atoms, and another division would give other shares.", "zero_of_the_shifts": "The blank only adds HfO₂ to HfO₂, which should shift nothing, yet its vacuum step lies 0.26 ± 0.05 V from that of the stack with no layer, for an unknown cause. So the zero of these shifts is unsure by about that much, and those from the blank were mostly more negative than the measured ones.", "threshold_shift_of_all_cells_V": {"mean": -0.779, "standard_error": 0.09, "cells": 127, "mean_from_the_stack_with_no_layer": -0.516}, "r2SCAN": {"vacuum_step_hafnia_less_silica_eV": 0.284, "slab_gap_eV": 3.684, "highest_filled_state_shares": {"O": 0.96, "Si": 0.0, "Hf": 0.04, "B": 0.0, "Sr": 0.0}, "lowest_empty_state_shares": {"O": 0.68, "Si": 0.2, "Hf": 0.01, "B": 0.01, "Sr": 0.1}, "threshold_shift_V": -2.18, "largest_force_left_eV_per_angstrom": 0.415, "dopants": {"B": {"effective_coordination_number": 2.93, "oxygen_bond_angstrom": 1.368, "share_of_its_oxygens_on_Si": 0.42, "share_of_its_oxygens_on_Hf": 0.5}, "Sr": {"effective_coordination_number": 5.26, "oxygen_bond_angstrom": 2.551, "share_of_its_oxygens_on_Si": 0.5, "share_of_its_oxygens_on_Hf": 0.5}}, "Si_O_Si_bridges": 41, "oxygens_on_one_Si": 14, "O_O_bonds": 0}, "structure_from_the_learned_potentials": {"cell_angstrom": [10.5, 10.5, 29.0], "elements": "O O O O Si Si O Si Si Si Si O O Si O O O O Si O O O Si O O O Si Si O Si Si Si Si O O O O Si O O O Si O Si O O O O Si O O O O O O Si Si O Si O O O O O Si O O O O Si O O Hf O O O O O O O O O O O O O O Hf O Hf O Hf O O Hf O O O O O Hf Hf O Hf O O O O O Hf O Hf Hf Hf O Hf O Hf O Hf O O O O O O Hf Hf Hf O Hf O O O Hf Hf Hf O O O O Hf Hf O B O Sr O O O Sr Sr O B O B O O O O Sr B", "tags": "111001101011111101001001001001000101011101111011100000110100111010100101112111121122211222112212121121212222222112221212121211122212112121121112111111111111111111", "positions_angstrom": [[1.488, 3.403, 10.862], [8.467, 2.355, 12.631], [3.129, 6.154, 12.761], [1.158, 9.436, 7.382], [10.282, 9.322, 8.188], [5.885, 7.693, 12.728], [7.858, 8.286, 15.738], [3.871, 9.848, 6.696], [2.606, 5.709, 14.232], [7.702, 5.45, 6.648], [3.444, 0.406, 9.469], [6.013, 6.964, 11.265], [1.224, 6.095, 10.958], [7.348, 9.501, 14.726], [3.042, 0.15, 13.479], [9.893, 3.757, 14.984], [6.388, 6.367, 6.448], [6.419, 1.146, 12.595], [8.786, 3.986, 9.041], [4.925, 8.612, 6.526], [10.251, 4.599, 9.319], [4.45, 1.598, 9.018], [5.206, 7.167, 7.209], [9.999, 1.736, 9.897], [5.641, 7.363, 8.774], [8.546, 9.056, 5.608], [3.315, 9.553, 12.347], [4.771, 2.083, 7.504], [7.656, 3.997, 5.913], [1.18, 4.802, 9.985], [1.164, 9.407, 5.77], [3.706, 4.853, 8.104], [9.131, 0.048, 6.011], [4.773, 5.038, 9.396], [3.899, 6.18, 7.169], [8.07, 3.754, 10.457], [9.299, 10.493, 7.641], [9.918, 5.146, 14.168], [2.096, 2.679, 16.055], [6.013, 6.393, 13.731], [9.624, 7.906, 7.728], [9.777, 0.32, 10.735], [2.076, 8.507, 11.995], [8.113, 3.838, 12.066], [3.766, 10.35, 10.954], [0.422, 7.996, 5.362], [2.017, 1.172, 9.515], [4.509, 8.538, 12.804], [5.044, 6.56, 10.018], [3.931, 3.467, 7.273], [6.352, 2.299, 7.372], [4.395, 0.877, 6.461], [0.125, 0.099, 5.305], [2.744, 9.601, 5.511], [8.4, 0.217, 11.528], [0.998, 1.898, 10.513], [9.46, 7.758, 6.092], [6.586, 4.376, 12.445], [7.792, 2.586, 6.719], [8.871, 6.288, 5.872], [6.974, 8.73, 13.307], [9.204, 4.876, 12.698], [0.177, 5.785, 19.887], [8.246, 1.367, 5.729], [3.582, 3.314, 15.885], [8.867, 2.793, 7.93], [0.61, 5.832, 16.716], [2.251, 5.004, 8.803], [7.91, 5.144, 8.253], [2.454, 6.987, 11.539], [3.472, 9.816, 8.284], [10.228, 9.547, 9.815], [2.843, 0.55, 19.44], [5.697, 8.558, 18.62], [1.451, 9.336, 23.693], [6.208, 10.06, 15.779], [3.09, 6.723, 15.406], [3.382, 7.11, 17.734], [8.077, 5.794, 20.106], [6.694, 5.838, 23.695], [3.134, 9.162, 20.024], [6.896, 4.543, 14.767], [1.766, 7.586, 21.876], [9.509, 9.341, 23.643], [9.505, 5.846, 23.65], [4.487, 0.852, 18.336], [3.096, 2.446, 20.081], [5.546, 0.589, 23.264], [4.296, 4.096, 21.683], [8.138, 5.842, 22.173], [8.402, 0.174, 14.467], [4.522, 7.377, 19.569], [4.296, 0.589, 21.678], [7.021, 4.091, 21.88], [9.964, 7.811, 16.356], [7.02, 0.59, 21.879], [5.455, 5.499, 19.408], [4.252, 5.848, 23.641], [0.615, 1.68, 19.503], [5.674, 2.786, 19.084], [5.55, 4.09, 23.267], [7.272, 9.391, 17.806], [7.02, 7.59, 21.882], [7.276, 4.202, 19.169], [1.769, 0.589, 21.876], [9.548, 0.59, 21.689], [9.508, 2.34, 23.644], [6.695, 9.34, 23.695], [1.766, 4.092, 21.87], [2.884, 9.338, 22.159], [4.253, 9.341, 23.632], [0.42, 3.693, 16.742], [1.502, 6.228, 18.482], [0.303, 0.588, 23.27], [9.547, 4.092, 21.69], [5.545, 7.589, 23.268], [3.995, 4.127, 17.217], [0.304, 4.089, 23.271], [5.298, 6.756, 16.373], [0.301, 7.587, 23.274], [9.228, 9.666, 17.335], [1.45, 5.835, 23.694], [8.239, 7.091, 17.756], [1.45, 2.342, 23.687], [7.159, 4.514, 17.246], [8.216, 9.094, 19.781], [10.404, 3.615, 19.852], [2.886, 5.84, 22.162], [8.136, 9.34, 22.172], [4.253, 2.341, 23.632], [3.908, 4.09, 19.238], [6.694, 2.34, 23.691], [0.327, 7.901, 18.329], [0.576, 8.942, 15.351], [8.138, 2.34, 22.17], [9.229, 7.366, 19.546], [2.885, 2.341, 22.157], [1.913, 0.046, 17.749], [1.643, 4.125, 18.512], [9.548, 7.587, 21.689], [9.489, 3.931, 18.152], [7.175, 6.139, 16.14], [0.024, 0.504, 18.004], [4.295, 7.588, 21.68], [3.961, 6.81, 16.496], [4.655, 2.213, 15.383], [4.454, 2.236, 12.918], [6.854, 0.902, 18.112], [8.415, 2.755, 20.055], [0.998, 5.587, 14.009], [7.417, 2.223, 15.698], [0.258, 0.547, 14.323], [3.566, 7.123, 10.383], [5.698, 1.494, 18.552], [9.095, 6.278, 15.007], [7.698, 1.186, 12.306], [10.133, 1.745, 16.606], [3.386, 4.298, 14.522], [0.612, 0.789, 11.722], [2.997, 5.876, 19.977], [3.796, 10.42, 15.982], [6.477, 5.095, 13.627]]}, "structure_after_r2SCAN": {"cell_angstrom": [10.5, 10.5, 29.0], "elements": "O O O O Si Si O Si Si Si Si O O Si O O O O Si O O O Si O O O Si Si O Si Si Si Si O O O O Si O O O Si O Si O O O O Si O O O O O O Si Si O Si O O O O O Si O O O O Si O O Hf O O O O O O O O O O O O O O Hf O Hf O Hf O O Hf O O O O O Hf Hf O Hf O O O O O Hf O Hf Hf Hf O Hf O Hf O Hf O O O O O O Hf Hf Hf O Hf O O O Hf Hf Hf O O O O Hf Hf O B O Sr O O O Sr Sr O B O B O O O O Sr B", "tags": "111001101011111101001001001001000101011101111011100000110100111010100101112111121122211222112212121121212222222112221212121211122212112121121112111111111111111111", "positions_angstrom": [[1.447, 3.354, 10.841], [8.4, 2.068, 12.524], [3.078, 5.905, 12.838], [1.158, 9.436, 7.382], [10.282, 9.322, 8.188], [5.97, 7.327, 12.695], [7.816, 7.798, 15.96], [3.871, 9.848, 6.696], [2.586, 5.284, 14.264], [7.702, 5.45, 6.648], [3.492, 0.37, 9.492], [6.18, 6.719, 11.184], [1.234, 6.026, 10.972], [7.45, 8.941, 14.774], [3.118, -0.114, 13.431], [9.882, 3.165, 14.896], [6.388, 6.367, 6.448], [6.421, 0.784, 12.589], [8.786, 3.986, 9.041], [4.925, 8.612, 6.526], [10.246, 4.603, 9.298], [4.45, 1.598, 9.018], [5.206, 7.167, 7.209], [10.017, 1.64, 9.868], [5.641, 7.363, 8.774], [8.546, 9.056, 5.608], [3.479, 9.339, 12.288], [4.771, 2.083, 7.504], [7.656, 3.997, 5.913], [1.173, 4.759, 9.979], [1.164, 9.407, 5.77], [3.706, 4.853, 8.104], [9.131, 0.048, 6.011], [4.844, 4.96, 9.313], [3.899, 6.18, 7.169], [8.089, 3.631, 10.425], [9.299, 10.493, 7.641], [9.934, 4.619, 14.209], [2.163, 2.012, 15.792], [5.748, 5.972, 13.583], [9.624, 7.906, 7.728], [9.791, 0.233, 10.714], [2.193, 8.331, 12.018], [8.075, 3.579, 12.036], [3.872, 10.217, 10.92], [0.422, 7.996, 5.362], [2.071, 1.115, 9.629], [4.696, 8.336, 12.689], [5.132, 6.444, 9.991], [3.931, 3.467, 7.273], [6.352, 2.299, 7.372], [4.395, 0.877, 6.461], [0.125, 0.099, 5.305], [2.744, 9.601, 5.511], [8.38, -0.019, 11.399], [0.984, 1.835, 10.549], [9.46, 7.758, 6.092], [6.514, 4.038, 12.34], [7.792, 2.586, 6.719], [8.871, 6.288, 5.872], [7.214, 8.078, 13.358], [9.183, 4.537, 12.729], [0.298, 4.676, 19.867], [8.246, 1.367, 5.729], [3.593, 2.776, 15.791], [8.867, 2.793, 7.93], [0.736, 4.918, 16.676], [2.251, 5.004, 8.803], [7.91, 5.144, 8.253], [2.519, 6.787, 11.606], [3.472, 9.816, 8.284], [10.297, 9.482, 9.802], [3.341, -0.648, 19.435], [5.928, 7.429, 18.746], [1.533, 8.155, 23.692], [6.157, 9.702, 15.333], [3.053, 6.236, 15.491], [3.463, 6.184, 17.825], [8.2, 4.697, 20.072], [6.775, 4.657, 23.695], [3.303, 7.958, 20.035], [6.885, 4.186, 14.624], [1.847, 6.405, 21.875], [9.59, 8.16, 23.642], [9.587, 4.664, 23.649], [4.896, -0.322, 18.294], [3.204, 1.272, 20.016], [5.628, -0.593, 23.263], [4.378, 2.914, 21.682], [8.22, 4.66, 22.173], [8.598, -0.479, 14.476], [4.653, 6.268, 19.593], [4.377, -0.593, 21.677], [7.103, 2.909, 21.879], [10.124, 7.048, 16.533], [7.102, -0.592, 21.879], [5.577, 4.37, 19.414], [4.333, 4.667, 23.64], [0.479, 0.63, 19.306], [5.81, 1.782, 18.85], [5.632, 2.909, 23.266], [7.53, 8.431, 18.175], [7.102, 6.409, 21.881], [7.409, 3.192, 19.012], [1.851, -0.593, 21.875], [9.63, -0.592, 21.689], [9.589, 1.158, 23.644], [6.776, 8.159, 23.695], [1.848, 2.911, 21.869], [2.965, 8.156, 22.159], [4.334, 8.16, 23.632], [0.424, 2.819, 16.653], [1.655, 5.118, 18.469], [0.385, -0.593, 23.27], [9.629, 2.911, 21.69], [5.627, 6.408, 23.267], [3.912, 3.397, 17.247], [0.386, 2.908, 23.27], [5.303, 6.046, 16.333], [0.383, 6.406, 23.273], [9.477, 8.696, 17.72], [1.532, 4.653, 23.693], [8.43, 6.265, 17.786], [1.532, 1.16, 23.686], [7.182, 3.766, 17.108], [8.343, 7.952, 19.982], [10.373, 2.484, 19.767], [2.968, 4.658, 22.162], [8.218, 8.159, 22.171], [4.335, 1.159, 23.631], [4.032, 2.982, 19.253], [6.776, 1.158, 23.69], [0.526, 6.827, 18.423], [0.66, 8.483, 15.755], [8.22, 1.158, 22.169], [9.444, 6.227, 19.619], [2.967, 1.16, 22.157], [2.372, -0.83, 17.753], [1.588, 3.021, 18.422], [9.63, 6.405, 21.689], [9.427, 2.968, 18.066], [7.208, 5.489, 16.224], [0.415, -0.469, 17.693], [4.377, 6.407, 21.679], [3.979, 6.122, 16.543], [4.764, 1.809, 15.251], [4.472, 1.96, 12.853], [7.202, -0.057, 18.106], [8.421, 1.719, 20.002], [0.987, 5.115, 13.993], [7.363, 1.586, 15.382], [0.413, -0.134, 14.213], [3.66, 6.911, 10.472], [6.009, 0.47, 18.45], [9.148, 5.731, 15.112], [7.659, 0.897, 12.203], [10.353, 0.868, 16.403], [3.392, 3.875, 14.5], [0.572, 0.718, 11.741], [3.111, 4.708, 19.966], [3.926, 9.966, 15.813], [6.362, 4.752, 13.535]]}, "run_times": ["melt and quench of 2 cells with the learned potential PET-MAD, 64 runs (162 atoms): 2,868 to 6,389 s each on 4 vCPUs (AMD EPYC).", "r²SCAN relaxation, 128 runs (162 atoms): 114 to 1,656 s each on 16 vCPUs (AMD EPYC, Intel Xeon).", "HSE06 single point, 4 runs (162 atoms): 556 to 766 s each on 16 vCPUs (AMD EPYC, Intel Xeon)."]}